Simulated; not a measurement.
{"formula": "HgSbAs", "space_group": "R3m", "property": "orbital make-up of the electronic states", "method": {"name": "r²SCAN+rVV10, with Löwdin's projections of the states", "program": "our DFT code", "known_error": "In our tests on 61 crystals, our DFT code and VASP agreed within 0.05 eV on a centre and 1 point on a share nine times in ten, but another choice of orbitals often changes a share by 10 to 60% of itself, and typically moves a centre by 0.1 eV, or by 0.3 for an early metal's d and 0.7 for a metal's p."}, "notes": ["Our DFT code projects the states on free atoms' orbitals, made orthogonal by Löwdin's method, and our own script averages over energy, so counts and shares are approximate.", "A shell's centre is the mean energy of the middle 80% of its filled states, over all its element's atoms, and its marks are the means around their 10% and 90% points. Its count includes its share of the bonds, so a formally empty shell has one too.", "Energies are from the Fermi level, and states are counted down to −17 eV. A shell may have gaps between its marks, so its centre is a mean and needn't be a level. Weight in a distant band can pull a mark far out, and the centre too.", "Densities of states are of both spins, and are converged to about 5%, except beside narrow peaks and in dips. Those at the Fermi level are averaged over about 0.1 eV, so beside a steep edge they take in its tail.", "The rest of the states lies in shells that aren't named, such as most elements' outer s, or in no orbital, as between the atoms. Most metals' empty p shells aren't projected on, so their neighbours' counts and shares take in part of that weight.", "These states are calculated without spin–orbit coupling, which would split Hg 5d and Sb 5p."], "caution": "The crystal's structure or ground state is in some doubt; see the notes after the results.", "values": {"filled_shells": {"Hg 5d": {"electrons_per_atom": 10.0, "centre_eV": -6.83, "lower_mark_eV": -7.0, "upper_mark_eV": -6.6}, "Sb 5s": {"electrons_per_atom": 1.8, "centre_eV": -9.54, "lower_mark_eV": -13.4, "upper_mark_eV": -3.7}, "Sb 5p": {"electrons_per_atom": 3.1, "centre_eV": -3.94, "lower_mark_eV": -9.5, "upper_mark_eV": -1.7}, "As 4s": {"electrons_per_atom": 1.8, "centre_eV": -11.22, "lower_mark_eV": -13.7, "upper_mark_eV": -5.1}, "As 4p": {"electrons_per_atom": 3.5, "centre_eV": -3.89, "lower_mark_eV": -8.3, "upper_mark_eV": -1.7}}, "states_at_the_fermi_level_per_eV_per_atom": 0.18, "mean_states_per_eV_per_atom_in_ranges_from_the_fermi_level": {"−1.5 to 0 eV": 0.15, "−0.3 to 0 eV": 0.11, "0 to 0.3 eV": 0.3, "0 to 1.5 eV": 0.49}, "shares_at_the_fermi_level_percent": {"As 4p": 37, "Sb 5p": 33, "Sb 5s": 5, "As 4s": 4, "the rest": 20}, "states_at_the_fermi_level_per_eV_per_atom_of_its_element": {"Hg 5d": 0.002, "Sb 5s": 0.025, "Sb 5p": 0.18, "As 4s": 0.022, "As 4p": 0.2}}, "structure": {"cell": {"a": 3.865, "c": 19.98}, "sites": [["Hg", "3a", 0, 0, 0], ["Sb", "3a", 0, 0, 0.4699], ["As", "3a", 0, 0, 0.2113]], "relaxed_in": "r²SCAN+rVV10", "starting_structure": "a calculated one from the Alexandria database"}, "ground_state": {"method": "r²SCAN+rVV10", "program": "our DFT code", "energy_above_hull_meV_per_atom": 75, "magnetic_order": "none"}, "notes_on_the_results": {"notes": ["Within 1.5 eV of the Fermi level the density of states, per eV and atom and averaged over about 0.1 eV, is highest (0.62) at the upper end of that range. Within 1.5 eV of the Fermi level it is lowest (0.081) at −0.40 eV.", "The remaining notes are on the crystal's structure and ground state.", "The crystal's strongest bonds, judged by their lengths, formed layers before its relaxation, and now form a three-dimensional network."]}, "run_times": {"this_property": ["Our DFT code, r²SCAN+rVV10 single point with density of states (3 atoms, 11×11×11 k-mesh, 20×20×20 k-mesh for the density of states): 10 s on 16 vCPUs (AMD EPYC)."]}}